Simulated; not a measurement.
{"series": "Capture at the (0/-1) level of Na_i in silicon, alone and with a neighbouring defect", "what_changes": "the neighbour", "about": "These values are gathered from the members' own records, and the series may have further members that aren't given here. A pair of members is compared in the methods that have both. The methods disagree on it if two put it in opposite orders, each by more than any stated margin, and it's otherwise too close to tell if one is within that margin. Signs are counted likewise. A percentage is null where the mean size is within the margin. Agreement between methods doesn't show that they're right.", "quantities": [{"quantity": "the level above the valence band, in eV", "methods_and_checks": ["DFT, in supercells of 120 to 224 sites, with the screened hybrid HSE06, r²SCAN with 1/ε∞ of exact exchange (DD-r²SCAN), the middle-range hybrid HISS and plain r²SCAN. Each has its own band edges and its own curves, along the line between the two charges' minima. A small v is a vacancy. HSE06's levels passed their lab check, missing 55 measured ones, mostly in Si, Ge and GaN, by 0.13 eV on average (10% of the gap), while HISS's and r²SCAN's failed it. HSE06's differences within a host missed by 0.14 eV, nearly their own mean size, its only three in oxides were about 0.4 eV too shallow, and no gate oxide or silicon nitride was checked."], "members": [{"member": "C_Si–Na_i", "note": "0 is never the stable charge. Its own record has further notes.", "DD-r²SCAN": 0.77, "HISS": 1.03, "r²SCAN": 0.52}, {"member": "Zn_Si–Na_i", "HSE06": 0.3, "DD-r²SCAN": 0.28, "HISS": 0.46, "r²SCAN": 0.15}, {"member": "Pt_Si–Na_i", "note": "Its own record has further notes.", "HSE06": 0.88, "DD-r²SCAN": 0.9, "HISS": 1.08, "r²SCAN": 0.7}, {"member": "Au_Si–Na_i", "note": "Its own record has further notes.", "HSE06": 0.73, "DD-r²SCAN": 0.69, "HISS": 0.84, "r²SCAN": 0.54}]}, {"quantity": "the mean of the two charges' relaxation energies, in eV", "methods_and_checks": ["DFT, in supercells of 120 to 224 sites, with the screened hybrid HSE06, r²SCAN with 1/ε∞ of exact exchange (DD-r²SCAN), the middle-range hybrid HISS and plain r²SCAN. Each has its own band edges and its own curves, along the line between the two charges' minima. A small v is a vacancy. These missed their lab check: 20 in HSE06, mostly in GaN, were too large by 0.17 eV on average (53% of their mean), as an offset and not a factor, though changes within a host were good to 28%."], "members": [{"member": "C_Si–Na_i", "note": "0 is never the stable charge. Its own record has further notes.", "HSE06": 0.19, "DD-r²SCAN": 0.19, "HISS": 0.22, "r²SCAN": 0.17}, {"member": "Zn_Si–Na_i", "note": "HSE06's rests on an extended curve.", "HSE06": 0.17, "HISS": 0.27, "r²SCAN": 0.03}, {"member": "Pt_Si–Na_i", "note": "Its own record has further notes.", "DD-r²SCAN": 0.13, "HISS": 0.15, "r²SCAN": 0.11}, {"member": "Au_Si–Na_i", "note": "Its own record has further notes.", "HSE06": 0.16, "DD-r²SCAN": 0.15, "HISS": 0.18, "r²SCAN": 0.09}]}, {"quantity": "the classical barrier to capturing an electron, in eV, where the level is in the gap and the curves give one under 2.5", "methods_and_checks": ["DFT, in supercells of 120 to 224 sites, with the screened hybrid HSE06, r²SCAN with 1/ε∞ of exact exchange (DD-r²SCAN), the middle-range hybrid HISS and plain r²SCAN. Each has its own band edges and its own curves, along the line between the two charges' minima. A small v is a vacancy. These missed their lab check: half of 16 in HSE06 were 0.12 to 2.3 eV where the measured activation energy is under 0.09, so a high one doesn't show that the real capture is slow."], "members": [{"member": "C_Si–Na_i", "note": "0 is never the stable charge. Its own record has further notes.", "DD-r²SCAN": 0.09, "HISS": 0.06, "r²SCAN": 0.02}, {"member": "Zn_Si–Na_i", "note": "HSE06's, DD-r²SCAN's and r²SCAN's rest on an extended curve."}, {"member": "Pt_Si–Na_i", "note": "Its own record has further notes.", "HSE06": 0.04, "DD-r²SCAN": 0.04, "HISS": 0.09, "r²SCAN": 0.0}, {"member": "Au_Si–Na_i", "note": "Its own record has further notes.", "r²SCAN": 0.09}]}, {"quantity": "the classical barrier to capturing a hole, in eV, where the level is in the gap and the curves give one under 2.5", "methods_and_checks": ["DFT, in supercells of 120 to 224 sites, with the screened hybrid HSE06, r²SCAN with 1/ε∞ of exact exchange (DD-r²SCAN), the middle-range hybrid HISS and plain r²SCAN. Each has its own band edges and its own curves, along the line between the two charges' minima. A small v is a vacancy. These missed their lab check: half of 16 in HSE06 were 0.12 to 2.3 eV where the measured activation energy is under 0.09, so a high one doesn't show that the real capture is slow."], "members": [{"member": "C_Si–Na_i", "note": "0 is never the stable charge. Its own record has further notes. HSE06's is 1.2 to 2.3, by where the extension begins."}, {"member": "Zn_Si–Na_i", "note": "HSE06's rests on an extended curve.", "HSE06": 0.09}, {"member": "Pt_Si–Na_i", "note": "Its own record has further notes. HSE06's, DD-r²SCAN's, HISS's and r²SCAN's rest on an extended curve."}, {"member": "Au_Si–Na_i", "note": "Its own record has further notes. HSE06's is not found, as the level stops moving."}]}]}